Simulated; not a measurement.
{"material": "amorphous SiO₂/largely crystalline HfO₂ with an oxide layer of 50% Mg and 50% V, at 3.6×10¹⁴ cations/cm²", "family": "thinner and thicker dipole layers between amorphous silica and largely crystalline hafnia", "design": {"dopant": "V", "codopant": "Mg", "share": 50, "cations": 4}, "added_cations_1e14_per_cm2": {"Mg": 1.81, "V": 1.81}, "method": "Learned potentials made this structure. NEP89 quenched the two films, and PET-MAD relaxed them, and then, with every mass set to 25 u, melted the middle of the stack at 5000 K, held it at 3200 K for 4.5 ps, cooled it to 1400 K in 9 ps and then to 100 K, and relaxed it. r²SCAN at 500 eV (PAW, Γ point, dipole correction) then relaxed it for up to 12 steps, towards 0.12 eV/Å. Atoms tagged 0 stayed where the potentials put them, and those tagged 2 moved as one body. The undoped stacks' and crystalline oxides' values were calculated beforehand in the DFT code, with the same PAW files. A threshold shift is the vacuum step of a blank, which is the same stack with a layer of HfO₂, less this stack's. The blank's layer has as many cations as this one. What HSE06 adds to the blank is taken from a blank with eight. No cell was tested for whether bonds still join the silica to the hafnia.", "check_against_measurements": "At this dose the method failed its check. With La, Al and Y, mean shifts from the blank were 0.165 V off, where predicting no shift gives 0.166, though the three came out in the measured order. From the stack with no layer, which wasn't the check's zero, they were 0.05 V off. The measured values were interpolated or scaled from other doses, and the other elements and quantities are unchecked at this one. Measured with Mg alone, in other stacks: −0.2 V (Ritzenthaler et al., ICICDT 2015) and −0.5 V (Sato et al., VLSI Symposium 2008), both at unknown doses. No measured shift was compared for V.", "limits": "There is no silicon channel, gate metal or fixed charge, and the layer was put at the interface by hand. The potentials have no explicit long-range electrostatics. PET-MAD's energies favour large dipoles more than r²SCAN's do, so it probably exaggerates differences between layers. The slab's free faces can set its gap. The melt's height is fixed by an assumed volume for each oxide, which the added thickness mostly repeats.", "note": "This is one small glass. Its step scatters from glass to glass by 0.6 to 1.2 V, depending on the layer, so only the mean of many is a prediction. A state's shares are as the DFT code divides it among the atoms, and another division would give other shares.", "zero_of_the_shifts": "The blank only adds HfO₂ to HfO₂, which should shift nothing, yet its vacuum step lies 0.21 ± 0.05 V from that of the stack with no layer, for an unknown cause. So the zero of these shifts is unsure by about that much, and those from the blank were mostly more negative than the measured ones. This layer's mean shift is negative from the blank and positive from the stack with no layer, so the calculation doesn't show which way it moves a threshold.", "threshold_shift_of_all_cells_V": {"mean": -0.188, "standard_error": 0.069, "cells": 125, "mean_from_the_stack_with_no_layer": 0.022}, "r2SCAN": {"vacuum_step_hafnia_less_silica_eV": -1.527, "slab_gap_eV": 2.529, "highest_filled_state_shares": {"O": 0.94, "Si": 0.04, "Hf": 0.01, "Mg": 0.01, "V": 0.0}, "lowest_empty_state_shares": {"O": 0.25, "Si": 0.0, "Hf": 0.04, "Mg": 0.0, "V": 0.71}, "threshold_shift_V": -0.004, "largest_force_left_eV_per_angstrom": 0.1, "dopants": {"Mg": {"effective_coordination_number": 3.89, "oxygen_bond_angstrom": 1.977, "share_of_its_oxygens_on_Si": 0.71, "share_of_its_oxygens_on_Hf": 0.43}, "V": {"effective_coordination_number": 3.93, "oxygen_bond_angstrom": 1.738, "share_of_its_oxygens_on_Si": 0.11, "share_of_its_oxygens_on_Hf": 0.67}}, "Si_O_Si_bridges": 43, "oxygens_on_one_Si": 10, "O_O_bonds": 0}, "structure_from_the_learned_potentials": {"cell_angstrom": [10.5, 10.5, 28.0], "elements": "O O O O O O Si O Si Si Si O O O O O Si Si Si O O O O O O Si Si Si O O O Si O O O O Si O O O O Si O O O O Si Si O O Si Si O O Si O O O O O Si Si Si Si O O O Si O O O Si O O Hf O O Hf Hf Hf O O O Hf O O O O Hf O O O Hf O O Hf O O O O Hf O Hf O O Hf O O O O O O Hf Hf Hf O Hf Hf O O O Hf Hf O Hf O O O Hf O Hf O O O O O O O O Hf Hf O O Hf Mg O Mg O O O O O V V O", "tags": "01000110010010111010110110011101111010000110111101110000110000011010101022221112112112212212212122211122122221112211111112221112121121212122221111111111111", "positions_angstrom": [[2.609, 7.785, 8.446], [5.857, 8.798, 12.802], [5.663, 5.964, 8.663], [4.306, 8.141, 6.498], [8.296, 1.01, 6.334], [8.139, 7.951, 12.118], [10.088, 4.204, 11.993], [8.242, 5.737, 7.658], [5.286, 4.387, 8.596], [1.599, 4.756, 15.188], [10.488, 8.053, 6.612], [6.395, 3.799, 7.587], [3.025, 2.51, 11.912], [2.153, 3.563, 5.878], [5.469, 3.896, 10.155], [1.557, 9.995, 8.793], [2.596, 4.078, 11.695], [8.825, 5.439, 6.171], [1.328, 8.42, 9.109], [3.838, 4.085, 7.935], [4.713, 1.078, 10.362], [3.947, 4.931, 12.029], [0.274, 1.742, 6.167], [5.962, 3.376, 12.806], [3.692, 8.279, 14.824], [6.728, 1.001, 6.664], [0.624, 3.317, 6.412], [5.634, 2.212, 13.916], [7.865, 6.817, 9.897], [0.238, 0.109, 10.945], [6.477, 1.127, 8.292], [5.746, 0.214, 9.47], [1.19, 4.448, 12.453], [6.769, 9.962, 10.562], [9.004, 2.258, 17.323], [6.797, 8.0, 7.682], [0.973, 3.507, 9.495], [1.538, 8.068, 6.094], [9.853, 0.628, 8.362], [2.889, 5.972, 6.422], [6.051, 10.086, 6.24], [1.382, 9.656, 11.659], [1.399, 1.951, 9.565], [4.785, 4.361, 5.518], [4.935, 1.035, 12.987], [2.229, 4.321, 10.117], [3.863, 1.132, 11.752], [0.57, 0.602, 9.419], [9.567, 6.902, 5.874], [10.176, 3.816, 10.393], [7.186, 9.372, 12.038], [7.95, 6.434, 11.458], [9.976, 4.324, 5.842], [4.895, 9.647, 8.562], [7.15, 6.618, 8.475], [6.222, 2.207, 5.681], [4.658, 2.627, 15.117], [1.336, 8.289, 10.73], [7.487, 4.775, 5.408], [0.604, 3.731, 7.966], [3.409, 4.463, 6.4], [5.507, 8.925, 7.244], [6.265, 3.812, 5.967], [5.488, 4.478, 11.702], [2.834, 10.369, 11.732], [0.049, 7.833, 8.263], [2.666, 5.815, 14.565], [2.859, 7.511, 6.862], [9.252, 5.641, 11.972], [9.984, 9.557, 6.262], [8.226, 10.265, 12.898], [9.77, 0.587, 6.755], [8.594, 3.759, 20.578], [1.601, 9.01, 20.584], [6.844, 10.424, 21.063], [3.344, 1.364, 22.592], [5.113, 0.396, 17.12], [3.003, 1.937, 15.948], [1.736, 3.79, 18.418], [5.096, 2.511, 22.165], [5.935, 6.924, 15.148], [8.215, 7.777, 16.672], [3.349, 9.055, 22.543], [1.752, 9.069, 15.102], [6.999, 1.737, 14.726], [1.597, 6.288, 20.775], [6.847, 6.615, 22.587], [10.364, 4.575, 18.814], [6.846, 5.174, 21.061], [1.596, 3.76, 20.58], [1.938, 3.217, 14.903], [5.099, 3.757, 20.579], [3.345, 10.423, 21.066], [2.066, 7.804, 16.814], [8.596, 9.008, 20.581], [6.661, 6.573, 17.287], [10.347, 6.614, 22.589], [5.094, 1.037, 20.777], [6.846, 1.365, 22.587], [10.366, 8.072, 15.078], [9.925, 6.712, 16.471], [10.308, 10.197, 18.995], [8.595, 2.512, 22.162], [3.347, 3.806, 22.537], [6.622, 2.723, 17.898], [1.598, 7.759, 22.167], [1.596, 1.038, 20.776], [10.345, 1.366, 22.59], [3.348, 6.613, 22.588], [3.494, 2.663, 17.865], [6.865, 7.895, 18.77], [3.322, 4.954, 19.04], [10.346, 10.425, 21.065], [3.346, 5.174, 21.061], [8.577, 8.994, 18.39], [0.899, 9.275, 13.141], [5.008, 3.874, 18.413], [3.598, 6.529, 16.192], [5.04, 5.192, 16.91], [0.89, 10.076, 16.741], [2.085, 5.018, 16.818], [5.097, 7.76, 22.163], [1.596, 2.511, 22.165], [10.345, 9.056, 22.54], [5.165, 9.363, 18.439], [3.238, 9.869, 18.91], [6.289, 9.547, 15.349], [8.596, 1.035, 20.775], [1.391, 9.024, 18.431], [5.094, 9.008, 20.578], [6.936, 1.054, 16.791], [6.976, 10.414, 18.846], [5.097, 6.286, 20.772], [1.086, 2.14, 17.28], [6.843, 9.057, 22.537], [6.781, 5.083, 18.932], [6.846, 3.808, 22.539], [2.65, 0.302, 14.993], [10.343, 3.807, 22.536], [10.346, 5.175, 21.062], [8.597, 7.76, 22.166], [8.597, 6.287, 20.775], [10.295, 7.671, 18.27], [8.461, 3.892, 18.346], [9.5, 8.76, 13.477], [8.663, 10.388, 16.848], [8.698, 1.565, 13.63], [8.372, 5.303, 16.945], [9.351, 3.096, 12.81], [4.807, 7.752, 17.36], [10.109, 1.221, 15.072], [6.544, 5.711, 11.841], [5.461, 8.438, 14.51], [10.207, 1.054, 16.684], [0.077, 5.24, 15.239]]}, "structure_after_r2SCAN": {"cell_angstrom": [10.5, 10.5, 28.0], "elements": "O O O O O O Si O Si Si Si O O O O O Si Si Si O O O O O O Si Si Si O O O Si O O O O Si O O O O Si O O O O Si Si O O Si Si O O Si O O O O O Si Si Si Si O O O Si O O O Si O O Hf O O Hf Hf Hf O O O Hf O O O O Hf O O O Hf O O Hf O O O O Hf O Hf O O Hf O O O O O O Hf Hf Hf O Hf Hf O O O Hf Hf O Hf O O O Hf O Hf O O O O O O O O Hf Hf O O Hf Mg O Mg O O O O O V V O", "tags": "01000110010010111010110110011101111010000110111101110000110000011010101022221112112112212212212122211122122221112211111112221112121121212122221111111111111", "positions_angstrom": [[2.609, 7.785, 8.446], [5.561, 8.964, 12.735], [5.663, 5.964, 8.663], [4.306, 8.141, 6.498], [8.296, 1.01, 6.334], [7.875, 8.011, 12.134], [9.899, 4.244, 11.944], [8.242, 5.737, 7.658], [5.286, 4.387, 8.596], [1.014, 4.908, 15.028], [10.488, 8.053, 6.612], [6.395, 3.799, 7.587], [2.881, 2.569, 11.868], [2.153, 3.563, 5.878], [5.372, 3.91, 10.149], [1.563, 10.017, 8.828], [2.441, 4.135, 11.69], [8.825, 5.439, 6.171], [1.326, 8.43, 9.106], [3.838, 4.085, 7.935], [4.543, 1.09, 10.288], [3.789, 5.0, 12.008], [0.274, 1.742, 6.167], [5.817, 3.456, 12.722], [3.205, 8.376, 14.648], [6.728, 1.001, 6.664], [0.624, 3.317, 6.412], [5.349, 2.335, 13.79], [7.842, 6.865, 9.892], [0.085, 0.094, 10.893], [6.477, 1.127, 8.292], [5.664, 0.265, 9.453], [1.007, 4.427, 12.457], [6.664, 10.052, 10.562], [8.218, 2.39, 17.309], [6.797, 8.0, 7.682], [0.87, 3.541, 9.51], [1.538, 8.068, 6.094], [9.853, 0.628, 8.362], [2.889, 5.972, 6.422], [6.051, 10.086, 6.24], [1.207, 9.66, 11.635], [1.311, 1.988, 9.634], [4.785, 4.361, 5.518], [4.743, 1.095, 12.904], [2.095, 4.4, 10.12], [3.674, 1.17, 11.671], [0.541, 0.615, 9.424], [9.567, 6.902, 5.874], [10.043, 3.9, 10.34], [6.957, 9.454, 12.05], [7.797, 6.497, 11.454], [9.976, 4.324, 5.842], [4.895, 9.647, 8.562], [7.15, 6.618, 8.475], [6.222, 2.207, 5.681], [4.266, 2.839, 14.856], [1.271, 8.289, 10.724], [7.487, 4.775, 5.408], [0.604, 3.731, 7.966], [3.409, 4.463, 6.4], [5.507, 8.925, 7.244], [6.265, 3.812, 5.967], [5.328, 4.564, 11.654], [2.64, 10.413, 11.726], [0.049, 7.833, 8.263], [2.151, 5.923, 14.463], [2.859, 7.511, 6.862], [9.093, 5.7, 11.967], [9.984, 9.557, 6.262], [7.974, 10.328, 12.947], [9.77, 0.587, 6.755], [7.93, 4.145, 20.313], [0.937, 9.396, 20.32], [6.18, 10.81, 20.799], [2.68, 1.75, 22.328], [4.393, 0.807, 16.875], [2.822, 2.01, 15.86], [1.058, 4.149, 18.196], [4.432, 2.897, 21.901], [5.606, 7.152, 14.912], [7.776, 7.894, 16.496], [2.685, 9.441, 22.279], [1.344, 9.292, 15.015], [6.648, 1.878, 14.664], [0.933, 6.674, 20.511], [6.183, 7.0, 22.323], [9.668, 4.996, 18.537], [6.182, 5.56, 20.797], [0.932, 4.146, 20.316], [1.514, 3.397, 15.191], [4.435, 4.143, 20.314], [2.681, 10.809, 20.802], [1.667, 8.177, 16.778], [7.932, 9.394, 20.317], [6.108, 6.839, 17.021], [9.683, 7.0, 22.325], [4.43, 1.422, 20.513], [6.182, 1.751, 22.323], [10.031, 8.124, 15.072], [9.446, 6.699, 16.369], [9.66, 10.546, 18.713], [7.931, 2.897, 21.898], [2.683, 4.192, 22.273], [5.92, 3.033, 17.718], [0.934, 8.145, 21.903], [0.932, 1.424, 20.512], [9.681, 1.752, 22.326], [2.684, 6.998, 22.324], [2.804, 3.012, 17.711], [6.26, 8.223, 18.48], [2.674, 5.375, 18.749], [9.682, 10.811, 20.801], [2.682, 5.56, 20.797], [8.023, 9.198, 18.119], [0.59, 9.307, 13.072], [4.356, 4.209, 18.194], [2.945, 6.735, 16.106], [4.442, 5.439, 16.636], [0.406, 10.384, 16.549], [1.155, 5.536, 16.676], [4.433, 8.146, 21.899], [0.932, 2.897, 21.901], [9.681, 9.442, 22.276], [4.523, 9.654, 18.146], [2.636, 10.221, 18.674], [5.687, 9.742, 15.369], [7.932, 1.421, 20.511], [0.79, 9.323, 18.232], [4.43, 9.394, 20.314], [6.415, 1.318, 16.707], [6.298, 10.721, 18.571], [4.433, 6.672, 20.508], [0.239, 2.421, 17.508], [6.179, 9.443, 22.273], [6.139, 5.424, 18.683], [6.182, 4.194, 22.275], [2.236, 0.51, 14.798], [9.679, 4.193, 22.272], [9.682, 5.561, 20.798], [7.933, 8.146, 21.902], [7.933, 6.673, 20.511], [9.76, 7.944, 18.094], [7.778, 4.141, 18.133], [9.202, 8.796, 13.467], [8.084, 10.576, 16.619], [8.368, 1.686, 13.606], [7.74, 5.434, 16.652], [9.118, 3.111, 12.674], [4.266, 7.986, 17.105], [9.645, 1.626, 15.145], [6.368, 5.805, 11.776], [4.998, 8.63, 14.397], [9.654, 1.286, 16.731], [-0.532, 5.316, 14.902]]}, "run_times": ["melt and quench of 2 cells with the learned potential PET-MAD, 64 runs (155 atoms): 1,816 to 5,618 s each on 4 vCPUs (AMD EPYC, Intel Xeon).", "r²SCAN relaxation, 128 runs (155 atoms): 90 to 798 s each on 16 vCPUs (AMD EPYC, Intel Xeon).", "HSE06 single point, 4 runs (155 atoms): 434 to 780 s each on 16 vCPUs (AMD EPYC)."]}